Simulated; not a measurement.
{"formula": "TiPd12In3", "space_group": "P4/mmm", "property": "relaxed structure and formation energy", "method": {"name": "r²SCAN", "program": "dft", "known_error": "On alloys and other crystals with few anions or none in our tests, it missed measured formation enthalpies by 0.05 eV per atom and volumes by 1.5% on average. Its competing phases and elements may have used any of our builds. Put on one zero, their energies agreed within 0.13 meV per atom in nine of ten, but about one magnetic run in fifty ended in another state."}, "notes": ["A learned potential took the relaxation's first steps, and DFT finished it. No distortion of lower symmetry was looked for, except any that an order of spins or orbitals brings, so the crystal may be unstable against one.", "The hull is built from a list of measured and predicted phases of these elements, in the same method. Most of those were relaxed by a learned potential and then loosely by DFT, which in a few left the potential's cell as it was.", "In our tests the cohesive energies of 22 transition metals missed by 0.4 eV per atom on average, and a compound carries its elements' errors in proportion.", "The states at the Fermi level are averaged over about 0.1 eV.", "A label such as Pd1 counts that element's sites, in the structure's order.", "The formation energy is relative to ω-Ti (lower in r²SCAN than its usual form), fcc Pd (ferromagnetic in r²SCAN, unlike the real metal; the moments lower that metal by about 10 meV per Pd atom) and tetragonal In.", "Our list of phases has no other structure of this formula, so none was compared."], "structure": {"cell": {"a": 3.964, "c": 15.968}, "sites": [["Ti", "1a", 0, 0, 0], ["Pd", "1c", 0.5, 0.5, 0], ["Pd", "1d", 0.5, 0.5, 0.5], ["Pd", "2h", 0.5, 0.5, 0.2442], ["Pd", "4i", 0, 0.5, 0.1171], ["Pd", "4i", 0, 0.5, 0.3727], ["In", "1b", 0, 0, 0.5], ["In", "2g", 0, 0, 0.2478]], "relaxed_in": "r²SCAN", "before_relaxation": {"source": "a calculated one from the Alexandria database", "space_group": "P4/mmm", "cell": {"a": 4.006, "c": 16.093}, "sites": [["Ti", "1a", 0, 0, 0], ["Pd", "1c", 0.5, 0.5, 0], ["Pd", "1d", 0.5, 0.5, 0.5], ["Pd", "2h", 0.5, 0.5, 0.2444], ["Pd", "4i", 0, 0.5, 0.117], ["Pd", "4i", 0, 0.5, 0.3728], ["In", "1b", 0, 0, 0.5], ["In", "2g", 0, 0, 0.2476]]}}, "values": {"formation_energy_eV_per_atom": -0.536, "energy_above_hull_meV_per_atom": 16, "cohesive_energy_eV_per_atom": 4.35, "band_gap_eV": 0.0, "states_at_fermi_level_per_eV_per_atom": 0.6, "unenhanced_sommerfeld_coefficient_mJ_per_K2_per_mol_of_atoms": 1.42, "density_g_per_cm3": 11.05, "volume_Å3_per_atom": 15.68, "magnetic_order": "none", "dimensions_of_bonding": 3, "is_polar": false, "nearest_neighbours_Å": {"Pd–Pd": 2.72, "Ti–Pd": 2.72, "Pd–In": 2.8}, "neighbours": {"Ti": "12 Pd (8 at 2.72 and 4 at 2.80 Å) [cuboctahedron]", "Pd1": "8 Pd at 2.72 Å and 4 Ti at 2.80 Å [cuboctahedron]", "Pd2, Pd3 and Pd5": "4 In at 2.80 to 2.84 Å and 8 Pd at 2.80 to 2.85 Å [cuboctahedron]", "Pd4": "2 Ti at 2.72 Å, 8 Pd (2 at 2.72, 4 at 2.80 and 2 at 2.84 Å) and 2 In at 2.88 Å [cuboctahedron]", "In1 and In2": "12 Pd at 2.80 to 2.88 Å [cuboctahedron]"}, "shortest_distances_of_other_pairs_Å": {"Ti–In": 3.96, "Ti–Ti": 3.96, "In–In": 3.96}, "lowest_mixture_of_other_formulas": [{"formula": "Pd3In", "space_group": "I4/mmm", "share_of_atoms": 0.5, "formation_energy_eV_per_atom": -0.503, "structure_is_from": "the Materials Project"}, {"formula": "TiPd6In", "space_group": "P4/mmm", "share_of_atoms": 0.5, "formation_energy_eV_per_atom": -0.602, "structure_is_from": "Alexandria"}], "energy_above_that_mixture_meV_per_atom": 16}, "notes_on_the_results": {"notes": ["The relaxed crystal is itself among the listed phases, one from Alexandria.", "No lower state came from starting with parallel spins."]}, "run_times": {"relaxation_and_ground_state": ["The learned potential PET-MAD, first guess at the structure, which DFT may not use (16 atoms): 12 s on 4 vCPUs (AMD EPYC).", "r²SCAN single point, 2 runs (16 atoms): 14 s (243 k-points, light settings) and 22 s (32 k-points, spin-polarised) on 4 vCPUs (AMD EPYC).", "r²SCAN single point, 3 runs (16 atoms): from 11 s (243 k-points, spin-polarised, light settings) to 21 s (864 k-points) on 16 vCPUs (AMD EPYC), summing to 43 s.", "r²SCAN relaxation (16 atoms, 196 k-points, 4 steps): 11 s on 16 vCPUs (AMD EPYC).", "r²SCAN single point with band energies (16 atoms, 196 k-points, bands at 111 k-points): 17 s on 16 vCPUs (Intel Xeon).", "Together these used 22 vCPU-minutes."]}}